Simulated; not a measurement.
{"material": "amorphous SiO₂/largely crystalline HfO₂ with an oxide layer of 75% Ag and 25% Ti", "family": "dipole layers between amorphous silica and largely crystalline hafnia", "design": {"dopant": "Ag", "codopant": "Ti", "share": 25}, "added_cations_1e14_per_cm2": {"Ag": 5.44, "Ti": 1.81}, "method": "Learned potentials made this structure. NEP89 quenched the two films, and PET-MAD relaxed them, and then, with every mass set to 25 u, melted the middle of the stack at 5000 K, held it at 3200 K for 4.5 ps, cooled it to 1400 K in 9 ps and then to 100 K, and relaxed it. r²SCAN at 500 eV (PAW, Γ point, dipole correction) then relaxed it for up to 12 steps, towards 0.12 eV/Å. Atoms tagged 0 stayed where the potentials put them, and those tagged 2 moved as one body. The undoped stacks' and crystalline oxides' values were calculated beforehand in the DFT code, with the same PAW files. A threshold shift is the vacuum step of a blank, which is the same stack with a layer of HfO₂, less this stack's.", "check_against_measurements": "This method missed its check: for six elements, differences between mean shifts were 0.32 V off, where 0.25 was allowed and predicting no change gives 0.44. That supports a large change's direction, and not its size. The other quantities are unchecked. No measured shift was compared for Ag. Measured with Ti alone, in other stacks: about +0.25 V for 1 nm of its oxide (Maeng et al., Applied Physics Letters 96, 082905, 2010).", "limits": "There is no silicon channel, gate metal or fixed charge, and the layer was put at the interface by hand. The potentials have no explicit long-range electrostatics. PET-MAD's energies favour large dipoles more than r²SCAN's do, so it probably exaggerates differences between layers. The slab's free faces can set its gap. The melt's height is fixed by an assumed volume for each oxide, which the added thickness mostly repeats.", "note": "This is one small glass. Its step scatters from glass to glass by 0.6 to 1.2 V, depending on the layer, so only the mean of many is a prediction. A state's shares are as the DFT code divides it among the atoms, and another division would give other shares.", "zero_of_the_shifts": "The blank only adds HfO₂ to HfO₂, which should shift nothing, yet its vacuum step lies 0.26 ± 0.05 V from that of the stack with no layer, for an unknown cause. So the zero of these shifts is unsure by about that much, and those from the blank were mostly more negative than the measured ones.", "threshold_shift_of_all_cells_V": {"mean": -0.882, "standard_error": 0.079, "cells": 122, "mean_from_the_stack_with_no_layer": -0.603}, "r2SCAN": {"vacuum_step_hafnia_less_silica_eV": -0.084, "slab_gap_eV": 2.546, "highest_filled_state_shares": {"O": 0.5, "Si": 0.01, "Hf": 0.02, "Ag": 0.47, "Ti": 0.01}, "lowest_empty_state_shares": {"O": 0.39, "Si": 0.03, "Hf": 0.02, "Ag": 0.53, "Ti": 0.03}, "threshold_shift_V": -0.932, "largest_force_left_eV_per_angstrom": 0.098, "dopants": {"Ag": {"effective_coordination_number": 3.23, "oxygen_bond_angstrom": 2.305, "share_of_its_oxygens_on_Si": 0.53, "share_of_its_oxygens_on_Hf": 0.59}, "Ti": {"effective_coordination_number": 4.35, "oxygen_bond_angstrom": 1.882, "share_of_its_oxygens_on_Si": 0.3, "share_of_its_oxygens_on_Hf": 0.7}}, "Si_O_Si_bridges": 44, "oxygens_on_one_Si": 8, "O_O_bonds": 0}, "structure_from_the_learned_potentials": {"cell_angstrom": [10.5, 10.5, 28.0], "elements": "O Si O O O Si Si Si Si O O Si O O O O Si O O O O O O Si O Si O O O O O Si O O O O Si O O Si O O Si O Si Si O O O Si Si Si Si O Si Si O Si O O O Si Si O O O O O O O O O O Hf O O O Hf Hf Hf O O O Hf O O O O Hf Hf Hf Hf O Hf Hf O O O O O Hf Hf O O O Hf Hf Hf O O O O O O O Hf O O O O O O O Hf O O Hf Hf Hf O O Hf O O O O Hf O O O O O O Hf Ag O O O O Ag Ti O Ti Ag Ag O Ag O Ag", "tags": "100111011111110000011000110101110111101010111000010100011101000001110001222211122121211111112122112221212221222211121112211212122111221122112212111111111111111", "positions_angstrom": [[5.42, 7.325, 11.483], [4.524, 10.298, 5.678], [1.972, 4.996, 6.224], [3.468, 0.118, 9.697], [2.5, 1.828, 11.583], [3.148, 1.885, 15.46], [3.104, 3.962, 6.794], [9.511, 2.493, 14.066], [6.293, 7.825, 10.167], [0.709, 8.378, 10.283], [8.788, 3.476, 12.943], [0.453, 8.922, 11.806], [5.26, 1.47, 18.471], [6.304, 2.764, 12.619], [4.598, 0.019, 7.316], [3.506, 0.895, 5.015], [0.924, 6.164, 6.69], [7.426, 4.479, 6.071], [9.435, 8.549, 8.388], [4.723, 2.212, 15.47], [7.463, 8.723, 10.798], [1.912, 10.171, 6.62], [0.801, 6.593, 8.259], [9.848, 1.529, 6.022], [9.463, 3.418, 15.378], [7.412, 3.899, 12.243], [3.828, 8.836, 5.454], [7.46, 0.716, 11.745], [4.62, 3.964, 6.127], [2.714, 0.914, 14.147], [4.776, 4.986, 10.624], [10.347, 7.474, 9.229], [3.237, 8.404, 7.973], [4.853, 0.779, 11.795], [4.127, 5.827, 13.237], [2.879, 1.136, 16.9], [3.799, 1.37, 10.695], [7.57, 10.186, 7.272], [6.606, 5.268, 12.704], [2.565, 8.672, 6.498], [9.54, 9.69, 11.919], [9.697, 3.078, 6.429], [6.198, 1.143, 12.641], [6.933, 6.51, 9.447], [5.182, 5.775, 12.02], [2.15, 1.126, 5.898], [9.974, 0.565, 7.336], [9.91, 5.659, 6.306], [6.497, 2.114, 6.659], [4.648, 4.124, 9.231], [7.138, 0.727, 6.088], [8.289, 10.087, 11.012], [8.919, 4.444, 6.777], [8.658, 4.427, 8.396], [4.135, 9.626, 8.601], [8.166, 5.4, 9.611], [5.378, 8.801, 9.272], [1.704, 1.134, 12.843], [6.092, 4.233, 8.274], [0.459, 7.629, 12.753], [2.488, 2.455, 6.794], [8.942, 10.105, 8.154], [6.124, 3.7, 6.73], [1.508, 7.546, 6.016], [8.492, 1.073, 5.243], [7.77, 4.276, 10.712], [8.74, 0.24, 9.612], [9.408, 6.391, 10.009], [3.309, 4.565, 8.26], [6.03, 0.002, 5.142], [0.724, 1.404, 5.165], [4.385, 2.594, 9.78], [3.608, 2.777, 21.167], [5.358, 3.894, 21.448], [0.112, 5.304, 20.966], [5.352, 5.265, 22.917], [1.845, 4.174, 19.363], [6.985, 0.391, 18.793], [7.149, 5.563, 18.864], [7.111, 1.311, 22.558], [7.109, 0.054, 20.976], [8.882, 4.152, 19.288], [1.857, 0.015, 22.93], [5.459, 3.124, 17.125], [7.106, 8.028, 21.159], [5.334, 9.466, 19.305], [0.233, 9.34, 17.38], [2.093, 3.102, 15.559], [1.834, 7.994, 17.487], [3.515, 0.187, 18.751], [0.086, 5.584, 18.894], [1.742, 2.853, 17.689], [3.597, 5.305, 20.967], [8.978, 2.917, 17.529], [8.862, 3.893, 21.451], [8.855, 5.268, 22.918], [0.165, 4.194, 17.456], [1.87, 1.414, 19.168], [8.864, 0.015, 22.928], [5.359, 0.016, 22.931], [5.356, 9.146, 21.458], [3.689, 5.365, 18.9], [3.606, 0.053, 20.974], [1.88, 9.373, 19.287], [0.111, 2.778, 21.169], [3.602, 6.556, 22.552], [1.859, 3.895, 21.455], [0.108, 0.266, 18.83], [0.11, 0.056, 20.97], [0.105, 8.03, 21.162], [5.362, 2.458, 22.978], [1.851, 7.708, 22.982], [7.258, 4.154, 17.308], [5.469, 4.181, 19.249], [8.738, 1.45, 18.994], [3.61, 1.308, 22.558], [7.388, 1.582, 16.777], [1.882, 6.647, 18.95], [5.412, 6.71, 19.129], [1.861, 2.458, 22.985], [5.357, 7.706, 22.98], [8.874, 6.715, 19.142], [6.229, 0.265, 14.022], [7.104, 6.558, 22.547], [7.191, 6.989, 17.27], [7.101, 5.304, 20.962], [5.38, 8.082, 17.621], [8.857, 9.146, 21.454], [0.111, 1.307, 22.558], [5.201, 7.715, 15.431], [3.609, 3.786, 17.617], [8.893, 8.164, 17.581], [7.113, 2.779, 21.164], [8.852, 7.708, 22.979], [0.081, 1.634, 17.318], [8.702, 1.13, 14.422], [1.855, 9.146, 21.455], [3.604, 8.029, 21.168], [10.462, 6.878, 17.173], [5.18, 4.895, 15.791], [1.855, 5.266, 22.928], [8.86, 2.458, 22.985], [8.793, 9.425, 19.195], [0.105, 6.56, 22.552], [5.253, 8.733, 13.45], [1.49, 10.083, 12.336], [3.59, 9.165, 17.36], [8.563, 9.152, 15.659], [6.786, 9.643, 17.217], [10.044, 8.119, 14.601], [7.551, 0.168, 15.479], [3.79, 6.603, 17.262], [4.14, 6.277, 15.384], [7.447, 5.3, 15.217], [2.234, 6.605, 12.866], [0.409, 1.982, 13.31], [0.742, 5.235, 15.318], [2.217, 7.176, 15.471], [2.573, 9.163, 14.652]]}, "structure_after_r2SCAN": {"cell_angstrom": [10.5, 10.5, 28.0], "elements": "O Si O O O Si Si Si Si O O Si O O O O Si O O O O O O Si O Si O O O O O Si O O O O Si O O Si O O Si O Si Si O O O Si Si Si Si O Si Si O Si O O O Si Si O O O O O O O O O O Hf O O O Hf Hf Hf O O O Hf O O O O Hf Hf Hf Hf O Hf Hf O O O O O Hf Hf O O O Hf Hf Hf O O O O O O O Hf O O O O O O O Hf O O Hf Hf Hf O O Hf O O O O Hf O O O O O O Hf Ag O O O O Ag Ti O Ti Ag Ag O Ag O Ag", "tags": "100111011111110000011000110101110111101010111000010100011101000001110001222211122121211111112122112221212221222211121112211212122111221122112212111111111111111", "positions_angstrom": [[5.42, 7.338, 11.376], [4.524, 10.298, 5.678], [1.972, 4.996, 6.224], [3.444, 0.113, 9.666], [2.468, 1.911, 11.395], [3.27, 2.094, 15.199], [3.104, 3.962, 6.794], [9.546, 2.593, 13.868], [6.327, 7.857, 10.104], [0.717, 8.448, 10.223], [8.811, 3.589, 12.773], [0.456, 8.992, 11.75], [5.363, 1.67, 18.227], [6.299, 2.832, 12.529], [4.598, 0.019, 7.316], [3.506, 0.895, 5.015], [0.924, 6.164, 6.69], [7.426, 4.479, 6.071], [9.435, 8.549, 8.388], [4.84, 2.431, 15.187], [7.493, 8.738, 10.762], [1.912, 10.171, 6.62], [0.801, 6.593, 8.259], [9.848, 1.529, 6.022], [9.588, 3.518, 15.164], [7.392, 3.971, 12.168], [3.828, 8.836, 5.454], [7.397, 0.75, 11.638], [4.62, 3.964, 6.127], [2.789, 1.089, 13.932], [4.765, 4.979, 10.584], [10.357, 7.493, 9.228], [3.237, 8.404, 7.973], [4.818, 0.851, 11.732], [4.098, 5.864, 13.124], [3.01, 1.34, 16.628], [3.79, 1.402, 10.603], [7.57, 10.186, 7.272], [6.601, 5.341, 12.642], [2.565, 8.672, 6.498], [9.541, 9.754, 11.899], [9.697, 3.078, 6.429], [6.173, 1.218, 12.561], [6.96, 6.57, 9.337], [5.179, 5.807, 11.944], [2.15, 1.126, 5.898], [9.974, 0.565, 7.336], [9.91, 5.659, 6.306], [6.497, 2.114, 6.659], [4.655, 4.124, 9.203], [7.138, 0.727, 6.088], [8.287, 10.124, 10.99], [8.919, 4.444, 6.777], [8.658, 4.427, 8.396], [4.135, 9.626, 8.601], [8.163, 5.445, 9.568], [5.413, 8.845, 9.229], [1.718, 1.232, 12.682], [6.092, 4.233, 8.274], [0.44, 7.668, 12.633], [2.488, 2.455, 6.794], [8.942, 10.105, 8.154], [6.124, 3.7, 6.73], [1.508, 7.546, 6.016], [8.492, 1.073, 5.243], [7.681, 4.341, 10.629], [8.761, 0.265, 9.592], [9.414, 6.408, 9.998], [3.309, 4.565, 8.26], [6.03, 0.002, 5.142], [0.724, 1.404, 5.165], [4.417, 2.578, 9.672], [3.729, 2.975, 20.876], [5.479, 4.092, 21.158], [0.232, 5.502, 20.676], [5.472, 5.463, 22.627], [1.955, 4.365, 19.074], [7.097, 0.596, 18.525], [7.271, 5.753, 18.584], [7.232, 1.509, 22.267], [7.229, 0.252, 20.685], [8.998, 4.348, 18.999], [1.978, 0.212, 22.639], [5.594, 3.317, 16.866], [7.226, 8.226, 20.868], [5.449, 9.652, 19.026], [0.354, 9.53, 17.105], [2.21, 3.305, 15.284], [1.973, 8.181, 17.267], [3.642, 0.397, 18.474], [0.211, 5.762, 18.62], [1.854, 3.044, 17.42], [3.717, 5.503, 20.676], [9.086, 3.102, 17.247], [8.982, 4.09, 21.16], [8.975, 5.465, 22.628], [0.286, 4.384, 17.172], [1.992, 1.608, 18.893], [8.984, 0.213, 22.637], [5.479, 0.213, 22.64], [5.476, 9.343, 21.168], [3.798, 5.546, 18.622], [3.726, 0.251, 20.684], [2.006, 9.563, 18.994], [0.231, 2.976, 20.878], [3.722, 6.754, 22.261], [1.979, 4.093, 21.164], [0.227, 0.465, 18.548], [0.23, 0.253, 20.68], [0.225, 8.227, 20.871], [5.483, 2.656, 22.687], [1.971, 7.906, 22.691], [7.388, 4.365, 17.002], [5.603, 4.369, 18.948], [8.862, 1.642, 18.724], [3.73, 1.506, 22.267], [7.474, 1.765, 16.557], [1.994, 6.837, 18.722], [5.526, 6.887, 18.829], [1.982, 2.655, 22.694], [5.477, 7.903, 22.689], [8.998, 6.905, 18.866], [6.204, 0.336, 13.926], [7.224, 6.756, 22.256], [7.317, 7.217, 17.003], [7.222, 5.502, 20.672], [5.475, 8.283, 17.354], [8.977, 9.344, 21.164], [0.231, 1.504, 22.268], [5.316, 7.847, 15.186], [3.722, 3.962, 17.36], [9.052, 8.344, 17.336], [7.233, 2.977, 20.874], [8.972, 7.906, 22.688], [0.205, 1.818, 17.048], [8.69, 1.264, 14.174], [1.975, 9.344, 21.164], [3.724, 8.226, 20.877], [10.617, 7.06, 16.915], [5.266, 5.104, 15.621], [1.976, 5.464, 22.638], [8.98, 2.656, 22.694], [8.888, 9.627, 18.899], [0.225, 6.758, 22.261], [5.292, 8.84, 13.219], [1.503, 10.159, 12.232], [3.709, 9.378, 17.066], [8.648, 9.307, 15.438], [6.8, 9.877, 16.924], [10.201, 8.055, 14.605], [7.591, 0.286, 15.298], [3.834, 6.828, 17.025], [4.204, 6.442, 15.169], [7.504, 5.857, 15.052], [2.163, 6.55, 12.731], [0.428, 2.08, 13.107], [0.847, 5.313, 15.019], [2.311, 7.382, 15.2], [2.756, 9.362, 14.462]]}, "run_times": ["melt and quench of 2 cells with the learned potential PET-MAD, 64 runs (159 atoms): 2,038 to 5,096 s each on 4 vCPUs (AMD EPYC, Intel Xeon).", "r²SCAN relaxation, 122 runs (159 atoms): 91 to 1,051 s each on 16 vCPUs (AMD EPYC, Intel Xeon).", "HSE06 single point, 4 runs (159 atoms): 439 to 852 s each on 16 vCPUs (AMD EPYC, Intel Xeon)."]}